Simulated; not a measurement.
{"material": "amorphous Co₆₃Zr₁₄Y₁₂Fe₁₁", "nominal_atomic_percent": {"Co": 63.0, "Fe": 11.0, "Y": 12.0, "Zr": 14.0}, "how_its_cells_were_made": "The learned potential PET-OMat-S 1.0 cooled 4 melts of about 100 atoms (starting temperature 1800 to 2000 K) at 14 to 16 K/ps, with its pressure corrected to DFT's, to 45% of their starting temperature, and then to 300 K in a few ps. VASP, in r²SCAN at one k-point, with collinear spin from a ferromagnetic start, then relaxed each glass's atoms and volume at 0 K. So fast a quench leaves more disorder than a real glass has, and the composition may really crystallise or unmix.", "cell": "Number 3 of 4. One cell's values scatter about the glass's.", "atoms_in_the_cell": {"Co": 62, "Fe": 11, "Y": 12, "Zr": 14}, "structure": {"method": "A learned potential's quench, relaxed in r²SCAN by VASP.", "cubic_cell_side_angstrom": 11.352, "positions_angstrom": {"Co": [[1.08, 5.4, 2.59], [5.4, 6.15, 6.16], [11.09, 2.48, 6.81], [9.98, 8.72, 11.18], [4.93, 1.68, 8.02], [9.79, 6.58, 10.29], [1.49, 10.42, 6.42], [11.17, 0.52, 5.46], [7.54, 1.86, 8.72], [5.21, 8.27, 4.39], [2.01, 8.33, 7.35], [8.94, 8.01, 8.73], [9.17, 1.22, 7.12], [3.7, 3.31, 9.63], [10.25, 10.3, 1.44], [7.75, 2.76, 3.83], [7.72, 8.02, 10.9], [0.14, 0.38, 7.87], [6.62, 0.48, 0.49], [6.81, 2.66, 1.42], [5.13, 5.75, 3.81], [3.38, 2.24, 4.07], [4.18, 8.13, 6.51], [6.29, 8.98, 9.13], [8.0, 2.96, 6.28], [7.98, 9.65, 1.28], [9.47, 7.67, 4.98], [4.0, 9.29, 9.72], [10.66, 3.47, 10.87], [3.81, 9.29, 2.56], [6.06, 10.1, 2.68], [9.85, 2.29, 4.75], [4.27, 10.99, 4.45], [1.08, 11.13, 1.47], [10.72, 1.03, 3.0], [5.51, 7.15, 10.78], [5.22, 4.9, 10.33], [11.31, 6.4, 4.34], [2.12, 10.3, 8.7], [5.21, 5.18, 1.42], [0.24, 5.28, 9.74], [7.3, 6.75, 4.43], [7.97, 5.97, 6.85], [10.34, 1.31, 0.59], [3.55, 6.91, 2.63], [3.4, 4.16, 7.53], [5.91, 11.29, 9.47], [4.53, 3.16, 0.55], [6.67, 4.46, 5.15], [11.11, 9.28, 8.51], [7.25, 4.92, 2.86], [8.39, 2.16, 10.98], [0.67, 4.5, 6.63], [6.55, 0.89, 3.23], [1.8, 5.7, 8.22], [3.74, 7.99, 0.56], [11.25, 5.67, 0.65], [10.14, 1.66, 9.37], [6.45, 10.49, 5.13], [5.99, 2.28, 10.34], [10.18, 10.1, 3.76], [7.05, 6.55, 8.92]], "Fe": [[2.77, 10.01, 0.23], [2.84, 9.14, 4.86], [5.73, 9.67, 0.1], [0.39, 8.73, 5.15], [7.05, 0.04, 7.24], [5.45, 3.32, 3.17], [3.26, 4.39, 2.79], [4.23, 4.0, 5.33], [7.91, 9.17, 3.82], [8.38, 0.47, 4.77], [8.51, 0.63, 2.0]], "Y": [[7.68, 4.98, 11.24], [1.12, 8.34, 2.27], [4.2, 0.69, 1.84], [8.55, 10.75, 9.91], [1.51, 2.5, 1.11], [9.75, 3.59, 2.08], [2.68, 5.4, 0.05], [1.19, 7.93, 10.15], [9.41, 4.16, 8.39], [2.5, 6.28, 5.28], [9.42, 7.13, 2.22], [9.53, 9.95, 6.57]], "Zr": [[0.4, 11.11, 10.42], [6.88, 8.3, 6.63], [3.58, 0.76, 9.98], [6.08, 4.09, 7.95], [4.41, 10.5, 7.21], [2.57, 1.67, 6.59], [9.44, 4.87, 5.06], [0.99, 3.33, 4.35], [1.69, 0.06, 3.85], [1.14, 2.93, 9.04], [6.2, 7.52, 1.97], [10.91, 6.9, 7.22], [4.19, 6.69, 8.57], [5.72, 1.75, 5.6]]}}, "density": {"method": "The volume that VASP's r²SCAN gave after the learned potential's quench.", "known_error": "Against 31 measured amorphous metals it was 3% high on average, and its root-mean-square error in a change was 9%.", "g_per_cm3": 7.51}}